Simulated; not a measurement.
{"formula": "GaAs", "space_group": "F-43m", "property": "point defect", "of": {"defect": "Ti on Ga's site"}, "method": {"name": "HSE06 supercell at one k-point, with the atoms relaxed from where r²SCAN left them after a search in PBEsol, and corrected for its size, with r²SCAN's changes of energy in a larger supercell of 128 atoms", "program": "VASP 6.6.1, with our DFT code for the band gap and the permittivities, our DFT code for the step to the valence-band top, and pydefect 0.10.1 for the correction", "known_error": "Twelve levels of V to Ni in five semiconductors, none an oxide or halide, lay 0.2 eV too near the valence band on average and up to 0.75; those tests had no larger supercell and no relaxation in the hybrid. This method failed a later check on 3d metals on a host atom's site, though it would have passed without the cases in Ge. It missed 10 of 29 measured levels, and we allowed at most a fifth. With each missed one put at a band edge, it was off by 22% of the gap on average, and a guess of mid-gap by 22%. That leaves out 16 more, which it hadn't settled or hadn't been run for. Of the 14 in hosts other than Ge it missed 1, and was off by 9%, against that guess's 22%. Any check of this hybrid's levels against measurement, here or in the notes, used r²SCAN's step from the supercell's highest filled level to the valence-band top. None was repeated with the hybrid's own step, which is used here. That step is calculated in our DFT code, and is taken to be the same in VASP."}, "notes": ["Where Ti has a partly filled d or f shell, its levels are less sure, since its starting structures and spins come from semilocal functionals, and a hybrid too can misplace such a shell.", "Each charge's spin was chosen at a k-point that splits degenerate levels, and in PBEsol unless another came close there, so a higher one may be the true one. Only the nearest neighbours are listed, so longer bonds may be left out."], "values": {"host_band_gap_eV": 1.35, "stable_charges": [1, 0, -1], "transition_levels": [{"charges": "+1/0", "above_valence_band_eV": 0.31, "below_conduction_band_eV": 1.04}, {"charges": "0/-1", "above_valence_band_eV": 1.17, "below_conduction_band_eV": 0.18}], "capture_of_a_carrier": {"charge_before": 1, "captures": "electron", "zero_phonon_line_eV": 1.04, "relaxation_energy_eV": 0.13, "mean_phonon_energy_meV": 28, "huang_rhys_factor": null, "classical_barrier_to_nonradiative_capture_eV": null, "emission_peak_if_radiative_eV": 0.91, "emission_width_at_300_K_eV": 0.2}}, "measured": ["Measured on GaAs (F-43m): defect level above the valence band 0.6 eV (for Ti, donor, Ti3+/Ti4+, Ga site, capacitance spectroscopy).", "Measured on GaAs (F-43m): defect level above the valence band 1.29 eV (for Ti, acceptor (-/0), substitutional on cation site).", "Measured on GaAs (F-43m): defect level below the conduction band 1 eV (for Ti, donor, substitutional, DLTS and capacitance transient)."], "structure": {"cell": {"a": 5.666}, "sites": [["Ga", "4a", 0, 0, 0], ["As", "4c", 0.25, 0.25, 0.25]], "relaxed_in": "r²SCAN", "starting_structure": "a measured one from the Crystallography Open Database"}, "ground_state": {"method": "r²SCAN", "program": "our DFT code", "energy_above_hull_meV_per_atom": 0, "magnetic_order": "none"}, "notes_on_the_results": {"notes": ["Charges from +1 to −3 were calculated, in a supercell of 54 atoms whose images lie 12.0 Å apart. There, at one mean-value k-point, away from Γ, VASP relaxed 19 defect structures with PBEsol, and then, with r²SCAN, the best at each charge that the defect held. A relaxation stops, often at its first step in the second functional, once it is predicted to gain under 4 meV more in the first or 8 meV in the second, and that gain is counted. One that runs out of steps may have up to 50 meV left. The size correction (after Kumagai and Oba) uses a static permittivity of 13.6.", "VASP then relaxed the perfect cell and five of the defect's structures in HSE06, on the same lattice. The perfect cell's atoms hardly moved. The valence-band top is the perfect cell's highest level, moved by HSE06's own step from its k-point to the true top, and the gap of 1.4 eV is HSE06's by our DFT code. The step from the perfect cell's highest filled level to the valence-band top is 0.21 eV, by two HSE06 runs in our DFT code on r²SCAN's structures: the perfect supercell at its one k-point, and the crystal's own cell on a k-mesh. Having only one k-point shifts that level, usually downwards through the exact exchange, and counting the step from it cancels that error.", "With r²SCAN, VASP also relaxed the states that are stable or nearly so in a larger supercell, of 128 atoms whose images lie 16.0 Å apart, and corrected them likewise. That changed their energies by −0.06 eV at +1, −0.04 eV at 0 and −0.09 eV at −1. HSE06 wasn't run in that cell, and its energies at those charges are given the same changes.", "As the Fermi level rises through the gap, the defect's charge goes from +1 to 0, then −1. (+1/0) lies 0.31 eV above the valence-band top and 1.04 eV below the conduction-band bottom. (0/−1) lies 1.17 eV above the valence-band top and 0.18 eV below the conduction-band bottom.", "Counting from the valence-band top, the study from r²SCAN's energies, in the same gap, has (+1/0) at 0.55 eV; (0/−1) at 1.17 eV.", "At a charge of +1, it has 4 As at 2.47 Å, where Ga had 4 As at 2.45 Å. At a charge of 0, with one unpaired electron and 87% of the atoms' spin on one Ti, it has 4 As at 2.50 Å, where Ga had 4 As at 2.45 Å. At a charge of −1, with two unpaired electrons and 88% of the atoms' spin on one Ti, it has 4 As at 2.51 Å, where Ga had 4 As at 2.45 Å.", "The defect's own relaxation in HSE06 gained 0.00 eV at +1, 0.00 eV at 0, 0.01 eV at −1, 0.01 eV at −2 and 0.01 eV at −3.", "At a charge of +1 the defect can capture an electron from the conduction-band bottom, which frees 1.04 eV. The atoms then move, by 1.3 amu^½ Å in mass-weighted distance, and give 0.13 eV to phonons, so the emission peaks at 0.91 eV. Of that relaxation, 0.02 eV is the correction for the cell's size, mostly for the ions' polarisation beyond it. The motion and its forces are only those within the cell. By the forces that set off that motion, the phonons' mean energy is 28 meV. That makes the band 0.14 eV wide at half its height in the cold, and 0.20 eV at 300 K. The classical barrier to capture and the Huang–Rhys factor are too sensitive to the small forces that were left on the initial structure to be given. Any error in HSE06's gap passes into these energies. Stiff modes rule the phonons' mean energy, so a Huang–Rhys factor made from it would be a lower bound. This isn't the light of a transition within Ti's own d or f shells, which wasn't calculated. In our one test, HSE06 put the emission of C in GaN 0.6 eV too low.", "The remaining notes are on the crystal's structure and ground state.", "At its size, the gap in r²SCAN is typically 20 to 40% too narrow, by our tests, and can be under half the real one."]}, "run_times": {"this_property": ["Our DFT code, r²SCAN single point (2 atoms, 6×6×6 k-mesh): 3 s on 4 vCPUs (AMD EPYC).", "Our DFT code, HSE06 single point with band energies (2 atoms, 7×7×7 k-mesh, bands at 1 k-point): 8 s on 16 vCPUs (AMD EPYC).", "Our DFT code, r²SCAN single point with band energies (2 atoms, 7×7×7 k-mesh, bands at 4 k-points): 4 s on 4 vCPUs (AMD EPYC).", "Our DFT code, r²SCAN DFPT Γ-point phonons, permittivity and Born charges with their ground state (2 atoms, 8×8×8 k-mesh, further k-points of its own for the field's response): 16 s on 4 vCPUs (Intel Xeon).", "pydefect, finite-size charge corrections, 29 runs: 1 to 4 s each on 4 vCPUs (AMD EPYC), summing to 70 s.", "Our DFT code, HSE06 single point of the perfect supercell for the step to the valence-band top (54 atoms, 1 k-point): 38 s on 16 vCPUs (Intel Xeon).", "Our DFT code, HSE06 single point with band edges for the step to the valence-band top (2 atoms, 576 k-points): 17 s on 16 vCPUs (Intel Xeon).", "Its runs, timed or not, include those on the perfect crystal, and the semilocal search for the defect's structures."]}}